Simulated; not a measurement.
{"formula": "C16H10O4", "space_group": "P2_1/c", "property": "refractive index and optical absorption", "method": {"name": "r²SCAN+rVV10 by independent particles, moved to HSE06's gap, without excitons, local fields, phonons or spin–orbit coupling", "program": "dft", "known_error": "In our tests on three crystals of molecules or rare-gas atoms the refractive index was 6 to 9% too high, partly because their relaxed cells are denser than the measured ones."}, "notes": ["Local fields, which are strong in a molecule or a molecular ion, would lower the index most along its bonds, and can halve the birefringence, though they hardly changed a carbonate's.", "The onsets rest on HSE06's gap, which is too narrow in such crystals, and leave out excitons, which lower a real edge and so take back much of that error, or reverse it. In our two tests, that gap lay 0.3 and 0.4 eV above the measured edge of absorption."], "caution": "The crystal's structure or ground state is in some doubt; see the notes after the results.", "structure": {"cell": {"a": 10.993, "b": 5.321, "c": 10.802, "beta": 114.25}, "sites": [["C", "4e", 0.0401, 0.1012, 0.4958], ["C", "4e", 0.0547, 0.2171, 0.3893], ["C", "4e", 0.1482, 0.0869, 0.9458], ["C", "4e", 0.1854, 0.0951, 0.0834], ["C", "4e", 0.2733, 0.556, 0.6918], ["C", "4e", 0.3219, 0.5412, 0.8305], ["C", "4e", 0.4036, 0.6164, 0.2721], ["C", "4e", 0.4064, 0.7465, 0.3817], ["H", "4e", 0.0051, 0.1666, 0.2837], ["H", "4e", 0.1858, 0.5438, 0.3935], ["H", "4e", 0.2991, 0.1025, 0.3879], ["H", "4e", 0.448, 0.0561, 0.7585], ["H", "4e", 0.4613, 0.6988, 0.4871], ["O", "4e", 0.1203, 0.2141, 0.6155], ["O", "4e", 0.323, 0.7348, 0.1551]], "relaxed_in": "r²SCAN+rVV10", "starting_structure": "a measured one from the Crystallography Open Database"}, "values": {"refractive_index_at_long_wavelengths": 2.02, "electronic_permittivity": 4.09, "refractive_index_at_589_nm": 2.34, "refractive_index_at_589_nm_by_polarisation": {"at 28° from c": 1.9, "at 53° from a": 2.54, "along b": 2.59}, "birefringence_at_long_wavelengths": 0.339, "birefringence_at_589_nm": 0.695, "abbe_number": null, "onset_of_direct_absorption_at_1_per_μm_eV": 2.56, "onset_above_band_gap_eV": 0.01, "onset_of_direct_absorption_at_10_per_μm_eV": 2.62, "direct_absorption_at_589_nm_per_μm": 0, "efficiency_of_an_ideal_solar_cell_0.5_μm_thick_by_direct_absorption_percent": 9.6}, "ground_state": {"method": "r²SCAN+rVV10", "program": "dft", "energy_above_hull_meV_per_atom": 326, "magnetic_order": "none"}, "notes_on_the_results": {"notes": ["Every transition is moved up by 0.57 eV, which makes the least direct gap 2.56 eV, as in HSE06. That is also its band gap, to within 0.02 eV.", "The transition across r²SCAN+rVV10's least direct gap, at Γ, is weak: its Kane energy 2|p|²/m is 0.98 eV, as a mean over polarisations. The first transition at that point whose mean Kane energy is 1 eV or more lies 0.40 eV higher. But absorption is strong just above that gap, so the transition across the least direct gap doesn't describe the edge.", "Some polarisation reaches 1 per μm at 2.56 eV, and at 2.78 eV all of them do, a spread of 0.22 eV. The first polarisation lies along b and the last at 14° from c, 90° apart.", "Up to 10 eV, the mean ε₂, smoothed by 0.1 eV, has 7 peaks, of which the lowest in energy and the most prominent are 15 at 2.9 eV, 2.3 at 4.7 eV, 3.0 at 5.5 eV and 3.2 at 6.4 eV.", "The mean index rises by 0.8250 from 656 to 486 nm, for an Abbe number of 1.6, which doesn't count, since the crystal absorbs at or near those wavelengths.", "The mean indices, the absorption, its onsets and the efficiency are from n and k averaged over the three principal polarisations, whose permittivities are the eigenvalues of the complex tensor. The electronic permittivity is the mean of those eigenvalues in the static limit, and so needn't be the mean index squared.", "Sunlight (AM1.5G) offers 5.7 mA/cm² above the band gap of 2.54 eV, of which a film 500 nm thick on a mirror, with no reflection at its front, absorbs 4.7. With only the radiative loss of a perfect absorber with that gap, a film's efficiency would be 9.6%.", "At photon energies where a polarisation has a negative ε₁ and an ε₂ under 0.05, it reflects light and hardly absorbs it, so its k counts as zero in the absorption, the onsets and the efficiency. That holds for a uniform film, and for these smeared lines, which have no far tails. Lines with tails could absorb much of that light, and so could a film of very fine grains, unless all three ε₁ are negative. Counting that k would raise the efficiency from 9.6 to 11.2%.", "The remaining notes are on the crystal's structure and ground state.", "In our tests on crystals of molecules, so narrow a gap in r²SCAN+rVV10 was typically 25 to 40% narrower than HSE06's, which may itself be too narrow."]}, "run_times": {"this_property": ["HSE06 single point with band energies (60 atoms, 30 k-points, bands at 7 k-points): 78 s on 32 vCPUs (Intel Xeon).", "r²SCAN+rVV10 single point with independent-particle optics (60 atoms, 32 k-points, 16-point k-mesh for the optics, 240 bands, k·p interpolation between the k-points): 23 s on 16 vCPUs (AMD EPYC).", "r²SCAN+rVV10 single point with independent-particle optics (60 atoms, 32 k-points, 1 k-point for the optics, 77 empty bands): 21 s on 16 vCPUs (AMD EPYC).", "Together these used 53 vCPU-minutes."]}}